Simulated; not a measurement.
{"formula": "HfTi3O8", "space_group": "P-1", "property": "Raman spectrum", "method": {"name": "harmonic modes at Γ, from force constants, Born charges and Raman tensors by perturbation theory in r²SCAN, with Placzek's formula for a powder's areas at 532 nm and 300 K, off resonance", "program": "The DFT code, with our own scripts for the modes, their symmetries and their areas", "known_error": "In our tests on 40 insulators, half of 110 measured Raman lines were met within 1.4%, and nine in ten within 7%; the line of largest area was the one that is measured strongest in 8 of 10 crystals (whose spectra we took from memory), and no efficiency was set against a measured one."}, "notes": ["Strongest means of largest area. Widths aren't calculated, and a narrow line may stand taller.", "Only a few kinds of bond are examined in naming a mode's motion, so it may also stretch others.", "The values leave out spin–orbit coupling.", "The remaining notes are on the crystal's structure and ground state.", "The gap in r²SCAN is typically 20 to 30% too narrow, by our tests."], "caution": "Some of these results are doubtful; see the notes after them.", "values": {"lines_allowed_by_symmetry": 36, "strongest_line_cm-1": 169, "strongest_line_percent_of_area": 14, "strongest_line_efficiency_1e-9_per_cm_per_sr": 620, "total_efficiency_1e-9_per_cm_per_sr": 4300, "lines": [{"frequency_cm-1": 81, "symmetry": "Ag", "area_percent_of_strongest": 7, "kinetic_energy_and_motion": "Hf 60%, O 25%, Ti 15%"}, {"frequency_cm-1": 103, "symmetry": "Ag", "area_percent_of_strongest": 5, "kinetic_energy_and_motion": "Hf 68%, O 19%"}, {"frequency_cm-1": 122, "symmetry": "Ag", "area_percent_of_strongest": 66, "kinetic_energy_and_motion": "O 85%"}, {"frequency_cm-1": 149, "symmetry": "Ag", "area_percent_of_strongest": 22, "kinetic_energy_and_motion": "Hf 77%, Ti 19%"}, {"frequency_cm-1": 169, "symmetry": "Ag", "area_percent_of_strongest": 100, "kinetic_energy_and_motion": "Ti 62%, Hf 22%, O 16%"}, {"frequency_cm-1": 203, "symmetry": "Ag", "area_percent_of_strongest": 59, "kinetic_energy_and_motion": "O 55%, Ti 37%"}, {"frequency_cm-1": 223, "symmetry": "Ag", "area_percent_of_strongest": 34, "kinetic_energy_and_motion": "Ti 61%, O 25%"}, {"frequency_cm-1": 240, "symmetry": "Ag", "area_percent_of_strongest": 3, "kinetic_energy_and_motion": "O 46%, Ti 46%"}, {"frequency_cm-1": 245, "symmetry": "Ag", "area_percent_of_strongest": 37, "kinetic_energy_and_motion": "O 61%, Ti 37%"}, {"frequency_cm-1": 253, "symmetry": "Ag", "area_percent_of_strongest": 17, "kinetic_energy_and_motion": "Ti 59%, O 36%"}, {"frequency_cm-1": 283, "symmetry": "Ag", "area_percent_of_strongest": 12, "kinetic_energy_and_motion": "O 75%, Ti 21%"}, {"frequency_cm-1": 286, "symmetry": "Ag", "area_percent_of_strongest": 16, "kinetic_energy_and_motion": "Ti 67%, O 30%"}, {"frequency_cm-1": 309, "symmetry": "Ag", "area_percent_of_strongest": 23, "kinetic_energy_and_motion": "O 69%, Ti 24%"}, {"frequency_cm-1": 321, "symmetry": "Ag", "area_percent_of_strongest": 6, "kinetic_energy_and_motion": "O 84%, Ti 15%"}, {"frequency_cm-1": 332, "symmetry": "Ag", "area_percent_of_strongest": 5, "kinetic_energy_and_motion": "Ti 61%, O 39%"}, {"frequency_cm-1": 348, "symmetry": "Ag", "area_percent_of_strongest": 2, "kinetic_energy_and_motion": "O 51%, Ti 48%"}, {"frequency_cm-1": 358, "symmetry": "Ag", "area_percent_of_strongest": 4, "kinetic_energy_and_motion": "O 90%"}, {"frequency_cm-1": 370, "symmetry": "Ag", "area_percent_of_strongest": 3, "kinetic_energy_and_motion": "O 60%, Ti 38%"}, {"frequency_cm-1": 380, "symmetry": "Ag", "area_percent_of_strongest": 29, "kinetic_energy_and_motion": "Ti 59%, O 38%"}, {"frequency_cm-1": 408, "symmetry": "Ag", "area_percent_of_strongest": 16, "kinetic_energy_and_motion": "O 71%, Ti 27%"}, {"frequency_cm-1": 429, "symmetry": "Ag", "area_percent_of_strongest": 10, "kinetic_energy_and_motion": "O 69%, Ti 29%"}, {"frequency_cm-1": 459, "symmetry": "Ag", "area_percent_of_strongest": 16, "kinetic_energy_and_motion": "Ti 59%, O 38%; stretches Ti–O"}, {"frequency_cm-1": 479, "symmetry": "Ag", "area_percent_of_strongest": 10, "kinetic_energy_and_motion": "O 90%; stretches Ti–O"}, {"frequency_cm-1": 494, "symmetry": "Ag", "area_percent_of_strongest": 19, "kinetic_energy_and_motion": "O 90%; stretches Ti–O"}, {"frequency_cm-1": 514, "symmetry": "Ag", "area_percent_of_strongest": 17, "kinetic_energy_and_motion": "O 94%; stretches Ti–O"}, {"frequency_cm-1": 522, "symmetry": "Ag", "area_percent_of_strongest": 4, "kinetic_energy_and_motion": "O 97%"}, {"frequency_cm-1": 539, "symmetry": "Ag", "area_percent_of_strongest": 3, "kinetic_energy_and_motion": "O 94%; stretches Ti–O"}, {"frequency_cm-1": 565, "symmetry": "Ag", "area_percent_of_strongest": 9, "kinetic_energy_and_motion": "O 94%; stretches Ti–O"}, {"frequency_cm-1": 568, "symmetry": "Ag", "area_percent_of_strongest": 7, "kinetic_energy_and_motion": "O 94%; stretches Ti–O"}, {"frequency_cm-1": 592, "symmetry": "Ag", "area_percent_of_strongest": 17, "kinetic_energy_and_motion": "O 92%; stretches Ti–O"}, {"frequency_cm-1": 605, "symmetry": "Ag", "area_percent_of_strongest": 13, "kinetic_energy_and_motion": "O 96%"}, {"frequency_cm-1": 656, "symmetry": "Ag", "area_percent_of_strongest": 23, "kinetic_energy_and_motion": "O 97%; stretches Ti–O"}, {"frequency_cm-1": 675, "symmetry": "Ag", "area_percent_of_strongest": 50, "kinetic_energy_and_motion": "O 93%; stretches Ti–O"}, {"frequency_cm-1": 728, "symmetry": "Ag", "area_percent_of_strongest": 9, "kinetic_energy_and_motion": "O 97%; stretches Ti–O"}, {"frequency_cm-1": 785, "symmetry": "Ag", "area_percent_of_strongest": 5, "kinetic_energy_and_motion": "O 89%; stretches Ti–O"}, {"frequency_cm-1": 801, "symmetry": "Ag", "area_percent_of_strongest": 22, "kinetic_energy_and_motion": "O 98%; stretches Ti–O"}], "optical_modes_by_where_symmetry_allows_them": {"Raman": "36Ag", "infrared": "33Au"}, "mean_electronic_permittivity": 6.22}, "structure": {"cell": {"a": 4.891, "b": 5.16, "c": 9.853, "alpha": 91.16, "beta": 90.99, "gamma": 99.23}, "sites": [["Hf", "2i", 0.2148, 0.2923, 0.228], ["Ti", "2i", 0.2172, 0.2761, 0.7245], ["Ti", "2i", 0.2349, 0.7904, 0.5234], ["Ti", "2i", 0.2372, 0.7901, 0.0265], ["O", "2i", 0.0377, 0.0412, 0.3764], ["O", "2i", 0.0461, 0.0427, 0.8702], ["O", "2i", 0.0598, 0.5562, 0.3781], ["O", "2i", 0.0687, 0.5327, 0.881], ["O", "2i", 0.4231, 0.6312, 0.6524], ["O", "2i", 0.4411, 0.1368, 0.5934], ["O", "2i", 0.4409, 0.6567, 0.1605], ["O", "2i", 0.4441, 0.1448, 0.0863]], "relaxed_in": "r²SCAN", "starting_structure": "an ordered model of a disordered alloy, made by putting other elements into a structure from the Materials Project or the Crystallography Open Database and relaxing it with the learned potential PET-OMat"}, "ground_state": {"method": "r²SCAN", "program": "dft", "energy_above_hull_meV_per_atom": 50, "magnetic_order": "none"}, "notes_on_the_results": {"notes": ["The line at 122 cm⁻¹ is 66% as strong as the strongest, so the calculation's error could make them change places.", "In the vibration at 169 cm⁻¹, with the largest move of an atom taken as 0.1 Å, the first-order changes of length include −0.06 to +0.07 Å for Ti–O (1.84 to 2.11 Å long, and changing most at 1.99) and −0.04 to +0.03 Å for Hf–O (2.02 to 2.21 Å long, and changing most at 2.09).", "With a least direct gap of only 2.99 eV in r²SCAN, the Raman strengths are rough, and in our test a gap of 1.2 eV gave ZnO the wrong strongest line. They grow fast as a gap narrows, so any error in the gap shows in them, and a laser of 2.33 eV that is near the real gap, or above it, gives other strengths, by resonance.", "A separate calculation of its harmonic spectrum, by frozen waves, found no imaginary mode at its own wavevectors."]}, "run_times": {"this_property": ["r²SCAN DFPT Γ-point phonons, permittivity and Born charges with their ground state (24 atoms, 64 k-points, further k-points of its own for the field's response): 1.7 min on 16 vCPUs (AMD EPYC).", "r²SCAN DFPT Raman tensors and χ⁽²⁾ with their ground state (24 atoms, 75 k-points, further k-points of its own for the field's response): 3.2 min on 16 vCPUs (AMD EPYC).", "Together these used 78 vCPU-minutes."]}}